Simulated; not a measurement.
{"formula": "MnCu3", "space_group": "Pm-3m", "property": "electric field gradients and quadrupole couplings", "method": {"name": "r²SCAN", "program": "dft", "known_error": "In our tests on 74 crystals, none a known magnet or with a U, 83 quadrupole couplings lay typically 10% from the measured ones, but small ones can be far off, and in four salts with nearly degenerate d orbitals Fe's Mössbauer splittings were mostly 1.6 to 3 times too large."}, "notes": ["The gradients are for atoms at rest. Vzz is the tensor's principal value of largest size. A coupling is the size of eQVzz/h, for the isotope's tabulated quadrupole moment Q (Stone, IAEA, INDC(NDS)-0833, 2021).", "The remaining notes are on the crystal's structure and ground state.", "r²SCAN can give a metal moments that are too large, or that the real one lacks, and can choose the wrong order."], "caution": "Some of these results are doubtful; see the notes after them.", "structure": {"cell": {"a": 3.673}, "sites": [["Mn", "1a", 0, 0, 0], ["Cu", "3c", 0, 0.5, 0.5]], "relaxed_in": "r²SCAN", "starting_structure": "an ordered model of a disordered alloy, made by putting other elements into a structure from the Materials Project or the Crystallography Open Database and relaxing it with the learned potential PET-OMat"}, "values": {"sites": {"Mn": {"Vzz_1e21_V_per_m2": -0.22, "asymmetry": 0.0, "isotope": "55Mn", "quadrupole_coupling_size_MHz": 1.76, "highest_NQR_line_MHz": 0.528}, "Cu": {"Vzz_1e21_V_per_m2": -1.12, "asymmetry": 0.0, "Vzz_axis": "along ⟨100⟩", "isotope": "63Cu", "quadrupole_coupling_size_MHz": 5.96, "highest_NQR_line_MHz": 2.98}}}, "ground_state": {"method": "r²SCAN", "program": "dft", "energy_above_hull_meV_per_atom": 51, "magnetic_order": "antiferromagnetic"}, "notes_on_the_results": {"notes": ["Among the atoms of Cu, Vzz lies along 3 different directions.", "By Löwdin's projections, Cu's d orbitals hold 9.76 electrons, and dxy + dx²−y² − (dxz + dyz)/2 − dz² is −0.02, with z along the axis of Vzz. These counts move charge from anions to cations, so they compare only between sites with like neighbours, and to about 0.03 electron. A positive imbalance makes Vzz more positive, but uneven p orbitals, which aren't counted, often outweigh it.", "At Mn, a coarser mesh of k-points may change the gradient by up to a quarter, or by 0.04 × 10²¹ V/m² where it is small.", "The gradients are those of the magnetic state, whose order, uneven filling of the orbitals or slight distortion can give a site a gradient or an asymmetry that the structure's symmetry forbids. Where it makes a site's atoms differ, the largest is given. Vzz runs from −1.12 to +0.54 at Cu. An NQR line leaves out the hyperfine field of that order, which would split it.", "The remaining notes are on the crystal's structure and ground state.", "Another structure of this formula, one from the Materials Project in space group P6_3/mmc, lies 16 meV per atom below the crystal.", "In its magnetic order, a distortion strains the crystal by up to 1.4%, which is averaged out in the structure that is given."]}, "run_times": {"this_property": ["r²SCAN single point with electric field gradients, 2 runs (8 atoms, spin-polarised): 20 s (1,960 k-points) and 39 s (3,872 k-points) on 16 vCPUs (AMD EPYC).", "r²SCAN single point (8 atoms, 968 k-points, spin-polarised): 35 s on 4 vCPUs (AMD EPYC).", "Together these used 18 vCPU-minutes."]}}